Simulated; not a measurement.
{"formula": "Li8Sb2Po", "space_group": "Immm", "property": "effective masses", "method": {"name": "r²SCAN without spin–orbit coupling or phonons, as the bare bands' conductivity masses, averaged over each edge's carriers at 300 K", "program": "The DFT code and BoltzTraP2 26.3.1", "known_error": "Without spin–orbit coupling, masses in compounds of Tl, Pb, Bi, Po or At can be far off, and in our tests on two lead chalcogenides were about four times the measured ones or more."}, "notes": ["A carrier's mass is the harmonic mean over directions.", "The distance to the next band is the least at one k-point, among the states within 0.1 eV of the edge.", "Spin–orbit coupling on its heavy atoms can change the masses markedly.", "Coordinates of k are in the reciprocal axes of the conventional cell.", "The remaining notes are on the crystal's structure and ground state.", "Nearly all the compounds of Po from which the hull is built are copies of like elements' compounds, so a missing competing phase is likelier than usual.", "Without spin–orbit coupling, the gap in r²SCAN of a compound of Pb, Bi or Po can be far wider than the real one, as it is in PbTe and Bi₂Te₃.", "With spin–orbit coupling a gap in r²SCAN is usually too narrow, so it needn't be nearer the real one than the gap without."], "caution": "Some of these results are doubtful; see the notes after them.", "values": {"electron_mass_mₑ": 0.39, "electron_masses_by_direction_mₑ": {"along a": 0.29, "along c": 0.37, "along b": 0.65}, "electron_density_of_states_mass_mₑ": 0.56, "effective_density_of_conduction_states_at_300_K_per_cm3": 1.1e+19, "conduction_bottom_at": "zone-boundary point k = (0, 0, 1)", "distance_to_the_next_conduction_band_eV": 0.93, "hole_mass_mₑ": 0.48, "hole_masses_by_direction_mₑ": {"along a": 0.22, "along b": 0.63, "along c": 9.8}, "hole_density_of_states_mass_mₑ": 1.6, "effective_density_of_valence_states_at_300_K_per_cm3": 5e+19, "valence_top_at": "zone-boundary point k = (0, 0, 1)", "distance_to_the_next_valence_band_eV": 0.0}, "structure": {"cell": {"a": 4.657, "b": 6.612, "c": 14.085}, "sites": [["Li", "4g", 0, 0.2867, 0], ["Li", "4i", 0, 0, 0.1801], ["Li", "8l", 0, 0.2318, 0.3393], ["Sb", "4j", 0.5, 0, 0.3232], ["Po", "2b", 0, 0.5, 0.5]], "relaxed_in": "r²SCAN", "starting_structure": "a guess, made by putting other elements into another crystal's structure, with its cell estimated from like compounds, by learned potentials and a fit to DFT's volumes"}, "ground_state": {"method": "r²SCAN", "program": "dft", "energy_above_hull_meV_per_atom": 19, "magnetic_order": "none"}, "notes_on_the_results": {"notes": ["With spin–orbit coupling the valence top is at Γ, so the holes' masses may differ from these."]}, "run_times": {"this_property": ["r²SCAN single point with band energies, 2 runs (11 atoms, 48 k-points): 7 s (bands at 1 k-point) and 16 s (bands at 50 k-points) on 4 vCPUs (Intel Xeon).", "r²SCAN single point with band energies, 5 runs (11 atoms, 48 k-points): from 12 s (bands at 260 k-points) to 17 s (bands at 320 k-points) on 16 vCPUs (Intel Xeon), summing to 73 s.", "BoltzTraP2, band interpolation and Boltzmann transport (11 atoms, 4 bands, 791 irreducible k-points): 20 s on 4 vCPUs (Intel Xeon).", "Together these used 22 vCPU-minutes."]}}